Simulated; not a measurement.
{"formula": "KLiBaBr4", "space_group": "P2_1/m", "property": "Bader charges", "method": {"name": "r²SCAN+rVV10, with Bader's analysis of the density", "program": "our DFT code", "known_error": "In our tests on over 100 crystals, our DFT code's and VASP's mean charges of an element differed by 0.01 e in the median, and by about 0.3 e at most, in perchlorates, where our DFT code's match a calculation with all the electrons."}, "notes": ["A Bader charge is not an oxidation state: in a salt it's usually smaller, and in an alloy it also counts how the atoms share the space.", "Our own script averages the atoms' charges, and gives any maximum of the density on a bond between two like atoms of a non-metal or metalloid to those atoms.", "The remaining notes are on the crystal's structure and ground state.", "The gap of a halide in r²SCAN+rVV10 is typically 25 to 35% too narrow, by our tests."], "structure": {"cell": {"a": 7.007, "b": 7.226, "c": 9.193, "beta": 109.67}, "sites": [["K", "2e", 0.1997, 0.25, 0.0455], ["Li", "2e", 0.7607, 0.25, 0.1928], ["Ba", "2e", 0.2657, 0.25, 0.5717], ["Br", "2e", 0.573, 0.25, 0.3783], ["Br", "2e", 0.591, 0.25, 0.9127], ["Br", "4f", -0.009, 0.4965, 0.7266]], "relaxed_in": "r²SCAN+rVV10", "starting_structure": "a calculated one from the Alexandria database"}, "values": {"mean_charges_e": {"K": 0.85, "Li": 0.89, "Ba": 1.58, "Br": -0.83}, "mean_basin_volumes_Å3": {"K": 22.0, "Li": 3.6, "Ba": 27.9, "Br": 41.4}}, "ground_state": {"method": "r²SCAN+rVV10", "program": "our DFT code", "energy_above_hull_meV_per_atom": 38, "magnetic_order": "none"}, "run_times": {"this_property": ["Our DFT code, r²SCAN+rVV10 single point with Bader charges (14 atoms, 100 k-points): 17 s on 16 vCPUs (Intel Xeon)."]}}